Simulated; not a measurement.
{"formula": "CaZr4S8", "space_group": "C2/m", "property": "optical response and colour of a metal", "method": {"name": "r²SCAN", "program": "dft", "known_error": "In our tests on 21 metals, its reflectance near 633 nm missed the measured one by 4 percentage points in the median, but by 19 to 28 in copper, TiN and AuAl₂, and in an earlier test by 38 in VN."}, "notes": ["The spectrum is that of independent particles, without local fields or spin–orbit coupling. The free electrons' damping isn't calculated, but taken as 0.1 eV. The transitions between bands are smeared by 0.1 eV, and their lifetimes, which would smooth peaks and dips, are left out.", "A reflectance is a flat surface's at normal incidence, and the colour is that of its mirror reflection in daylight. They and ε are means over polarisations. The film is free-standing and has that mean ε, and the sunlight is AM1.5G. The sphere is far smaller than the wavelength, and a value for a range is a mean over photon energy.", "The lowest plasmon is taken as the first energy at which ε₁ rises through zero with an ε₂ under 2, or under 5 if that zero is sharp. The strongest peak of energy loss can lie far higher."], "structure": {"cell": {"a": 12.631, "b": 7.302, "c": 9.259, "beta": 132.14}, "sites": [["Ca", "2a", 0, 0, 0], ["Zr", "4h", 0, 0.2558, 0.5], ["Zr", "4i", 0.2612, 0, 0.5186], ["S", "4i", 0.0177, 0, 0.7105], ["S", "4i", 0.4712, 0, 0.2769], ["S", "8j", 0.2244, 0.2434, 0.2789]], "relaxed_in": "r²SCAN", "starting_structure": "a calculated one from the Alexandria database"}, "values": {"unscreened_plasma_energy_of_free_electrons_eV": 2.77, "least_unscreened_plasma_energy_over_polarisations_eV": 0.23, "polarisation_of_plasmon_and_onset": "in the direction in which the crystal conducts best", "lowest_plasmon_eV": 1.33, "interband_onset_eV": null, "width_of_clear_window_above_plasmon_eV": 0.93, "reflectance_percent": {"450 nm": 35, "550 nm": 25, "633 nm": 18, "650 nm": 17}, "permittivity_at_633_nm": {"ε1": 6.2, "ε2": 0.27}, "interband_ε2": {"0.5 eV": 2.1, "0.75 eV": 1.0, "1 eV": 0.42, "1.25 eV": 0.16, "1.5 eV": 0.17, "2 eV": 0.18, "3 eV": 5.1, "5 eV": 4.6}, "colour_CIELAB": {"L*": 57, "a*": -6, "b*": -13, "C*": 14}, "sunlight_absorbed_by_an_opaque_piece_percent": 68, "daylight_through_a_10_nm_film_percent": 75, "width_of_hyperbolic_range_eV": 0.98, "absorption_of_a_small_sphere_in_water_um2_per_um3": {"400 to 700 nm": 8.0, "700 to 1350 nm": 13}, "mean_interband_ε2_from_800_to_2500_nm": 0.63}, "ground_state": {"method": "r²SCAN", "program": "dft", "energy_above_hull_meV_per_atom": 14, "magnetic_order": "none"}, "notes_on_the_results": {"notes": ["The free electrons' plasma energy is 2.77 eV (3.4 along a, 3.3 along b and 0.2 perpendicular to the ab plane). The plasmon is given for light polarised in the direction in which the crystal conducts best. With the transitions between bands, the lowest plasmon lies at 1.33 eV, where that polarisation's ε₁ rises through zero and ε₂, with the free electrons' part, is 0.59.", "Up to 8 eV, the mean ε₂ of the transitions between bands has local peaks of 8.6 at 2.7 eV and 9.6 at 5.8 eV. For light polarised in the direction in which the crystal conducts best, the ε₂ of the transitions between bands is already over 1 at 0.3 eV, the lowest energy that is looked at, so no onset is given. But it falls under 1 higher up. Counting only energies below 5 eV, it stays there longest from 0.86 eV, and that stretch ends at 2.27 eV. It stays under 1 from the plasmon up to 2.27 eV, which is a clear window of 0.93 eV.", "At 633 nm, depending on the polarisation, the reflectance runs from 17 to 20%, a contrast of 3 points.", "Between 0.5 and 5 eV, a small sphere of it in water absorbs with its most prominent peak at 1.12 eV, where its cross-section for each volume is 83 μm² per μm³ and ε is −3.4 + 0.96i for the polarisation that absorbs most. The sphere's plasmon needs ε₁ near −3.5 and a small ε₂.", "From 0.3 eV, the lowest energy that is looked at, to 1.28 eV the crystal is hyperbolic: ε₁ is negative for one polarisation and positive for another, and in both larger in size than ε₂. The loss matters least at 0.68 eV, where ε is −21 + 4.9i along a and 6.0 + 0.66i perpendicular to the ab plane. Its upper end is set by the negative ε₁, and just beyond it ε is −0.60 + 0.64i along a.", "The remaining notes are on the crystal's structure and ground state.", "The crystal lies 14 meV per atom above another structure of this formula, one built by analogy with a form of CaTi₄S₈, in space group R-3m."]}, "run_times": {"this_property": ["r²SCAN single point with independent-particle optics (13 atoms, 192 k-points, 48-point k-mesh for the optics, 168 bands, k·p interpolation between the k-points): 35 s on 16 vCPUs (AMD EPYC)."]}}